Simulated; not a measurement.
{"material": "amorphous SiO₂/largely crystalline HfO₂ with an oxide layer of Ho, at 10.9×10¹⁴ cations/cm²", "family": "thinner and thicker dipole layers between amorphous silica and largely crystalline hafnia", "design": {"dopant": "Ho", "codopant": null, "share": 50, "cations": 12}, "added_cations_1e14_per_cm2": {"Ho": 10.88}, "method": "Learned potentials made this structure. NEP89 quenched the two films, and PET-MAD relaxed them, and then, with every mass set to 25 u, melted the middle of the stack at 5000 K, held it at 3200 K for 4.5 ps, cooled it to 1400 K in 9 ps and then to 100 K, and relaxed it. r²SCAN in our DFT code at 500 eV (PAW, Γ point, dipole correction) then relaxed it for up to 12 steps, towards 0.12 eV/Å. Atoms tagged 0 stayed where the potentials put them, and those tagged 2 moved as one body. The undoped stacks' and crystalline oxides' values were calculated beforehand in our DFT code, with the same PAW files. A threshold shift is the vacuum step of a blank, which is the same stack with a layer of HfO₂, less this stack's. The learned potential is poor for open 4f shells, so it melted Y in place of Ho, and only the DFT relaxation tells the two apart. There Ho is trivalent, with its 4f electrons held in the core, so their levels are left out of the gap. The blank's layer has as many cations as this one. What HSE06 adds to the blank is taken from a blank with eight. No cell was tested for whether bonds still join the silica to the hafnia.", "check_against_measurements": "At this dose the method failed its check. With La, Al and Y, mean shifts from the blank were 0.37 V off, where predicting no shift gives 0.29, though the three came out in the measured order. From the stack with no layer, which wasn't the check's zero, they were 0.20 V off. The measured values were interpolated or scaled from other doses, and the other elements and quantities are unchecked at this one. No measured shift was compared for Ho.", "limits": "There is no silicon channel, gate metal or fixed charge, and the layer was put at the interface by hand. The potentials have no explicit long-range electrostatics. PET-MAD's energies favour large dipoles more than r²SCAN's do, so it probably exaggerates differences between layers. The slab's free faces can set its gap. The melt's height is fixed by an assumed volume for each oxide, which the added thickness mostly repeats.", "note": "This is one small glass. Its step scatters from glass to glass by 0.6 to 1.2 V, depending on the layer, so only the mean of many is a prediction. A state's shares are as our DFT code divides it among the atoms, and another division would give other shares.", "caution": "Some of these results are doubtful; see the notes after them.", "zero_of_the_shifts": "The blank only adds HfO₂ to HfO₂, which should shift nothing, yet its vacuum step lies 0.41 ± 0.05 V from that of the stack with no layer, for an unknown cause. So the zero of these shifts is unsure by about that much, and those from the blank were mostly more negative than the measured ones.", "threshold_shift_of_all_cells_V": {"mean": -0.715, "standard_error": 0.075, "cells": 128, "mean_from_the_stack_with_no_layer": -0.305}, "r2SCAN": {"vacuum_step_hafnia_less_silica_eV": -1.124, "slab_gap_eV": 4.098, "highest_filled_state_shares": {"O": 0.95, "Si": 0.0, "Hf": 0.03, "Ho": 0.01}, "lowest_empty_state_shares": {"O": 0.58, "Si": 0.04, "Hf": 0.01, "Ho": 0.37}, "threshold_shift_V": -1.423, "largest_force_left_eV_per_angstrom": 0.775, "dopants": {"Ho": {"effective_coordination_number": 5.47, "oxygen_bond_angstrom": 2.244, "share_of_its_oxygens_on_Si": 0.5, "share_of_its_oxygens_on_Hf": 0.45}}, "Si_O_Si_bridges": 40, "oxygens_on_one_Si": 16, "O_O_bonds": 0}, "structure_from_the_learned_potentials": {"cell_angstrom": [10.5, 10.5, 30.0], "elements": "O O Si O O O O Si Si O O Si O O O Si O O Si Si Si O O Si O O O Si O O Si Si O O O O O Si Si O O O Si Si O O Si O O Si O O O O O O O O O Si O Si Si O O O O Si Si O O Si Hf O O O Hf Hf O O O Hf O Hf O Hf Hf O O Hf Hf O O O O Hf O O O O Hf Hf O Hf Hf O O O O O O O O O Hf Hf Hf Hf O O O O O Hf O O Hf O O O O Hf O O O Hf Hf O O O Hf O O O Ho Ho O O O Ho Ho Ho O Ho O O O O Ho Ho O Ho O O O O O Ho O O Ho O O Ho", "tags": "100010111010110001101101111100110011101101010001000101011110010100001000112212121111212222222122211212122112112211121222122111111112122211221221111111111111111111111111111111", "positions_angstrom": [[1.754, 3.504, 11.862], [0.514, 7.755, 7.905], [7.578, 5.099, 5.943], [5.448, 2.96, 7.297], [10.46, 1.473, 12.192], [6.96, 9.418, 5.726], [8.214, 7.354, 11.465], [7.22, 2.182, 11.711], [2.962, 0.339, 9.526], [1.35, 4.02, 5.359], [9.783, 1.866, 14.924], [0.034, 3.964, 6.343], [1.894, 1.074, 10.515], [6.413, 1.082, 12.546], [3.249, 5.728, 5.589], [6.077, 6.374, 8.197], [7.47, 6.648, 5.369], [9.744, 6.357, 9.562], [1.51, 1.875, 11.907], [3.808, 7.034, 6.353], [4.895, 3.747, 11.083], [6.545, 3.653, 11.427], [5.039, 7.69, 5.524], [9.395, 1.399, 13.425], [2.265, 8.627, 14.629], [7.683, 1.463, 10.339], [4.316, 2.396, 11.685], [3.288, 7.487, 13.991], [6.71, 7.757, 7.63], [0.316, 5.029, 7.535], [7.92, 0.348, 9.168], [4.438, 9.179, 11.833], [4.504, 6.445, 7.727], [2.979, 3.756, 7.43], [8.349, 2.614, 12.846], [3.899, 9.91, 10.511], [9.886, 5.382, 12.055], [4.164, 3.02, 8.254], [9.697, 6.717, 11.129], [2.229, 1.431, 13.307], [4.05, 3.232, 5.106], [1.822, 6.018, 9.502], [5.555, 2.891, 5.691], [7.057, 8.04, 10.521], [9.461, 0.794, 8.537], [3.743, 1.508, 8.663], [9.966, 0.881, 7.008], [7.794, 9.318, 9.781], [0.534, 10.145, 6.695], [2.902, 4.169, 5.839], [2.411, 9.718, 8.434], [6.37, 6.727, 9.773], [6.595, 4.036, 5.179], [4.219, 4.964, 11.928], [0.008, 2.388, 6.731], [7.618, 5.394, 17.45], [5.929, 8.616, 11.532], [2.456, 6.09, 13.891], [8.156, 8.829, 16.977], [0.559, 6.25, 8.546], [9.084, 4.483, 5.777], [5.461, 0.729, 13.787], [1.488, 8.949, 7.349], [4.636, 3.947, 9.499], [8.576, 0.774, 6.197], [6.12, 1.372, 5.516], [6.996, 5.216, 7.478], [7.029, 0.372, 6.452], [1.333, 8.694, 15.992], [2.605, 8.134, 6.463], [6.599, 0.377, 8.076], [6.583, 7.89, 6.006], [1.712, 1.758, 18.826], [2.999, 8.912, 21.261], [6.531, 5.44, 24.886], [1.612, 0.192, 23.08], [4.189, 3.664, 20.724], [2.723, 8.939, 23.362], [8.084, 7.301, 19.288], [9.389, 3.691, 22.881], [8.116, 0.085, 19.241], [1.664, 5.5, 19.089], [8.253, 1.875, 21.216], [9.626, 3.656, 20.838], [4.088, 1.942, 24.85], [1.665, 8.929, 19.576], [0.136, 0.189, 24.467], [4.142, 0.193, 22.886], [9.337, 1.942, 24.841], [2.726, 1.942, 23.37], [7.973, 5.44, 23.358], [9.336, 5.445, 24.837], [6.532, 8.935, 24.886], [3.021, 1.949, 21.236], [1.28, 1.94, 24.894], [5.387, 0.187, 24.471], [4.139, 3.689, 22.886], [0.254, 10.367, 18.916], [0.293, 7.359, 19.031], [6.858, 3.688, 23.079], [4.36, 7.123, 20.797], [5.386, 7.187, 24.464], [5.567, 6.971, 18.915], [5.387, 3.688, 24.472], [7.974, 1.939, 23.364], [8.208, 5.465, 21.17], [2.964, 5.424, 21.149], [1.609, 3.69, 23.08], [5.478, 5.422, 20.961], [5.507, 9.082, 17.265], [9.386, 7.189, 22.875], [6.859, 0.189, 23.076], [0.291, 8.942, 21.062], [2.632, 5.729, 17.247], [6.933, 1.985, 19.554], [0.134, 3.69, 24.469], [6.681, 8.955, 18.981], [2.723, 5.442, 23.364], [1.278, 5.443, 24.888], [9.39, 0.194, 22.879], [8.297, 8.949, 21.251], [4.137, 7.188, 22.88], [6.531, 1.936, 24.89], [4.304, 0.272, 20.78], [0.228, 2.068, 17.426], [0.223, 2.034, 20.386], [9.556, 0.109, 20.724], [8.333, 3.625, 19.289], [2.551, 3.616, 19.237], [5.473, 8.94, 20.602], [2.817, 0.122, 19.405], [0.134, 7.19, 24.461], [0.116, 4.996, 17.756], [1.606, 7.19, 23.069], [4.089, 8.938, 24.836], [7.973, 8.939, 23.356], [6.912, 5.37, 19.437], [8.193, 7.238, 14.291], [6.857, 7.189, 23.069], [1.28, 8.937, 24.886], [9.521, 7.249, 20.764], [9.338, 8.941, 24.832], [4.087, 5.443, 24.842], [0.219, 5.313, 20.609], [9.887, 8.514, 13.7], [1.505, 1.518, 15.468], [3.537, 7.895, 12.397], [9.477, 4.788, 15.239], [0.366, 9.962, 15.745], [8.936, 3.583, 17.029], [9.226, 6.87, 17.364], [6.651, 8.436, 15.351], [0.311, 7.437, 15.764], [9.227, 0.296, 17.219], [4.472, 10.088, 13.172], [8.895, 10.358, 13.47], [2.925, 7.237, 19.337], [6.255, 10.488, 15.01], [4.012, 7.346, 17.346], [1.186, 5.244, 15.7], [2.219, 8.736, 17.317], [3.457, 3.359, 13.497], [4.579, 7.415, 14.995], [7.406, 1.833, 17.361], [4.777, 1.926, 14.641], [2.969, 1.399, 17.149], [5.686, 3.658, 19.156], [2.071, 5.685, 11.559], [5.574, 0.481, 19.009], [5.512, 1.966, 21.034], [8.399, 5.101, 13.504], [0.306, 7.688, 11.821], [2.122, 3.494, 15.149], [5.15, 0.916, 16.855]]}, "structure_after_r2SCAN": {"cell_angstrom": [10.5, 10.5, 30.0], "elements": "O O Si O O O O Si Si O O Si O O O Si O O Si Si Si O O Si O O O Si O O Si Si O O O O O Si Si O O O Si Si O O Si O O Si O O O O O O O O O Si O Si Si O O O O Si Si O O Si Hf O O O Hf Hf O O O Hf O Hf O Hf Hf O O Hf Hf O O O O Hf O O O O Hf Hf O Hf Hf O O O O O O O O O Hf Hf Hf Hf O O O O O Hf O O Hf O O O O Hf O O O Hf Hf O O O Hf O O O Ho Ho O O O Ho Ho Ho O Ho O O O O Ho Ho O Ho O O O O O Ho O O Ho O O Ho", "tags": "100010111010110001101101111100110011101101010001000101011110010100001000112212121111212222222122211212122112112211121222122111111112122211221221111111111111111111111111111111", "positions_angstrom": [[1.645, 3.357, 11.774], [0.514, 7.755, 7.905], [7.578, 5.099, 5.943], [5.448, 2.96, 7.297], [10.361, 1.34, 12.16], [6.96, 9.418, 5.726], [8.342, 7.462, 11.407], [7.131, 1.991, 11.65], [2.971, 0.319, 9.501], [1.35, 4.02, 5.359], [9.61, 1.457, 14.864], [0.034, 3.964, 6.343], [1.796, 0.964, 10.414], [6.266, 0.791, 12.252], [3.249, 5.728, 5.589], [6.077, 6.374, 8.197], [7.47, 6.648, 5.369], [9.721, 6.26, 9.497], [1.406, 1.723, 11.814], [3.808, 7.034, 6.353], [4.874, 3.613, 11.054], [6.481, 3.492, 11.508], [5.039, 7.69, 5.524], [9.262, 1.081, 13.327], [2.282, 8.312, 14.352], [7.713, 1.476, 10.253], [4.22, 2.246, 11.498], [3.273, 7.177, 13.716], [6.71, 7.757, 7.63], [0.316, 5.029, 7.535], [7.932, 0.335, 9.129], [4.395, 9.004, 11.702], [4.504, 6.445, 7.727], [2.979, 3.756, 7.43], [8.168, 2.281, 12.885], [3.917, 9.846, 10.43], [9.16, 4.981, 11.752], [4.164, 3.02, 8.254], [9.527, 6.352, 11.076], [2.206, 1.207, 13.124], [4.05, 3.232, 5.106], [1.862, 6.014, 9.424], [5.555, 2.891, 5.691], [7.105, 8.032, 10.489], [9.461, 0.794, 8.537], [3.743, 1.508, 8.663], [9.966, 0.881, 7.008], [7.793, 9.319, 9.743], [0.534, 10.145, 6.695], [2.902, 4.169, 5.839], [2.411, 9.718, 8.434], [6.44, 6.694, 9.765], [6.595, 4.036, 5.179], [4.215, 4.78, 11.953], [0.008, 2.388, 6.731], [7.504, 4.862, 16.956], [5.934, 8.518, 11.499], [2.436, 5.79, 13.655], [8.086, 8.412, 16.582], [0.559, 6.25, 8.546], [9.084, 4.483, 5.777], [5.402, 0.492, 13.57], [1.488, 8.949, 7.349], [4.65, 3.959, 9.487], [8.576, 0.774, 6.197], [6.12, 1.372, 5.516], [6.996, 5.216, 7.478], [7.029, 0.372, 6.452], [1.249, 8.324, 15.624], [2.605, 8.134, 6.463], [6.599, 0.377, 8.076], [6.583, 7.89, 6.006], [1.694, 1.275, 18.548], [2.908, 8.389, 20.795], [6.43, 4.918, 24.396], [1.511, -0.33, 22.59], [4.115, 3.176, 20.24], [2.622, 8.417, 22.872], [8.011, 6.75, 18.778], [9.287, 3.168, 22.392], [8.058, -0.383, 18.801], [1.578, 5.037, 18.586], [8.171, 1.381, 20.755], [9.551, 3.161, 20.373], [3.987, 1.42, 24.361], [1.566, 8.42, 19.135], [0.035, -0.334, 23.978], [4.041, -0.33, 22.396], [9.236, 1.419, 24.352], [2.624, 1.419, 22.881], [7.872, 4.917, 22.868], [9.234, 4.922, 24.348], [6.431, 8.413, 24.397], [2.893, 1.434, 20.683], [1.178, 1.418, 24.404], [5.286, -0.336, 23.981], [4.038, 3.167, 22.397], [0.18, 9.879, 18.506], [0.196, 6.868, 18.556], [6.757, 3.165, 22.59], [4.275, 6.601, 20.331], [5.285, 6.664, 23.975], [5.481, 6.471, 18.447], [5.285, 3.166, 23.982], [7.873, 1.416, 22.874], [8.116, 4.95, 20.686], [2.883, 4.928, 20.689], [1.508, 3.168, 22.591], [5.396, 4.896, 20.47], [5.432, 8.664, 16.887], [9.285, 6.666, 22.385], [6.758, -0.334, 22.587], [0.178, 8.413, 20.628], [2.525, 5.353, 16.768], [6.872, 1.509, 19.13], [0.033, 3.167, 23.98], [6.666, 8.464, 18.606], [2.622, 4.919, 22.875], [1.177, 4.92, 24.398], [9.289, -0.329, 22.39], [8.157, 8.421, 20.71], [4.036, 6.665, 22.391], [6.43, 1.414, 24.401], [4.243, -0.252, 20.316], [0.2, 1.637, 17.167], [0.143, 1.516, 20.019], [9.488, -0.399, 20.269], [8.269, 3.137, 18.819], [2.484, 3.172, 18.772], [5.387, 8.418, 20.157], [2.775, -0.426, 18.95], [0.033, 6.667, 23.972], [0.014, 4.567, 17.279], [1.504, 6.668, 22.58], [3.988, 8.415, 24.347], [7.872, 8.416, 22.867], [6.827, 4.856, 18.938], [8.02, 6.831, 14.117], [6.756, 6.667, 22.579], [1.179, 8.414, 24.397], [9.438, 6.717, 20.267], [9.237, 8.418, 24.342], [3.986, 4.92, 24.352], [0.134, 4.81, 20.119], [9.652, 8.099, 13.47], [1.439, 1.159, 15.266], [3.517, 7.646, 12.131], [9.37, 4.444, 14.885], [0.291, 9.594, 15.369], [8.925, 3.083, 16.595], [9.066, 6.374, 16.826], [6.524, 8.174, 15.031], [0.208, 7.091, 15.34], [9.161, -0.128, 16.834], [4.347, 9.848, 13.079], [8.812, 10.034, 13.228], [2.842, 6.739, 18.889], [6.246, 10.246, 14.74], [3.922, 6.949, 16.949], [1.033, 4.91, 15.27], [2.104, 8.294, 16.965], [3.387, 3.109, 13.388], [4.582, 7.055, 14.667], [7.334, 1.37, 16.99], [4.786, 1.726, 14.411], [2.941, 0.981, 16.806], [5.592, 3.132, 18.662], [2.123, 5.482, 11.416], [5.538, -0.024, 18.631], [5.408, 1.49, 20.594], [7.996, 4.711, 13.392], [0.295, 6.952, 11.924], [1.969, 3.137, 14.926], [5.116, 0.544, 16.559]]}, "notes_on_the_results": {"known_limit": "Where our DFT code holds a lanthanide's 4f shell in the core, it uses pslibrary's PAW files with an added f projector. That projector was set by agreement with VASP, so a repeat in VASP isn't wholly independent. "}, "run_times": ["melt and quench of 2 cells with the learned potential PET-MAD, 64 runs (174 atoms): 2,765 to 5,926 s each on 4 vCPUs (AMD EPYC, Intel Xeon).", "r²SCAN relaxation in our DFT code, 128 runs (174 atoms): 174 to 1,104 s each on 16 vCPUs (AMD EPYC, Intel Xeon).", "HSE06 single point in our DFT code, 4 runs (174 atoms): 585 to 1,023 s each on 16 vCPUs (AMD EPYC, Intel Xeon)."]}